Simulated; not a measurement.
{"material": "amorphous SiO₂/largely crystalline HfO₂ with an oxide layer of 50% Ag and 50% Ge", "family": "dipole layers between amorphous silica and largely crystalline hafnia", "design": {"dopant": "Ag", "codopant": "Ge", "share": 50}, "added_cations_1e14_per_cm2": {"Ag": 3.63, "Ge": 3.63}, "method": "Learned potentials made this structure. NEP89 quenched the two films, and PET-MAD relaxed them, and then, with every mass set to 25 u, melted the middle of the stack at 5000 K, held it at 3200 K for 4.5 ps, cooled it to 1400 K in 9 ps and then to 100 K, and relaxed it. r²SCAN at 500 eV (PAW, Γ point, dipole correction) then relaxed it for up to 12 steps, towards 0.12 eV/Å. Atoms tagged 0 stayed where the potentials put them, and those tagged 2 moved as one body. The undoped stacks' and crystalline oxides' values were calculated beforehand in the DFT code, with the same PAW files. A threshold shift is the vacuum step of a blank, which is the same stack with a layer of HfO₂, less this stack's.", "check_against_measurements": "This method missed its check: for six elements, differences between mean shifts were 0.32 V off, where 0.25 was allowed and predicting no change gives 0.44. That supports a large change's direction, and not its size. The other quantities are unchecked. No measured shift was compared for Ag. No measured shift was compared for Ge.", "limits": "There is no silicon channel, gate metal or fixed charge, and the layer was put at the interface by hand. The potentials have no explicit long-range electrostatics. PET-MAD's energies favour large dipoles more than r²SCAN's do, so it probably exaggerates differences between layers. The slab's free faces can set its gap. The melt's height is fixed by an assumed volume for each oxide, which the added thickness mostly repeats.", "note": "This is one small glass. Its step scatters from glass to glass by 0.6 to 1.2 V, depending on the layer, so only the mean of many is a prediction. A state's shares are as the DFT code divides it among the atoms, and another division would give other shares.", "zero_of_the_shifts": "The blank only adds HfO₂ to HfO₂, which should shift nothing, yet its vacuum step lies 0.26 ± 0.05 V from that of the stack with no layer, for an unknown cause. So the zero of these shifts is unsure by about that much, and those from the blank were mostly more negative than the measured ones.", "threshold_shift_of_all_cells_V": {"mean": -0.768, "standard_error": 0.079, "cells": 123, "mean_from_the_stack_with_no_layer": -0.512}, "r2SCAN": {"vacuum_step_hafnia_less_silica_eV": -0.044, "slab_gap_eV": 3.081, "highest_filled_state_shares": {"O": 0.5, "Si": 0.0, "Hf": 0.03, "Ge": 0.0, "Ag": 0.46}, "lowest_empty_state_shares": {"O": 0.54, "Si": 0.08, "Hf": 0.05, "Ge": 0.05, "Ag": 0.29}, "threshold_shift_V": -1.384, "largest_force_left_eV_per_angstrom": 0.064, "dopants": {"Ag": {"effective_coordination_number": 4.31, "oxygen_bond_angstrom": 2.477, "share_of_its_oxygens_on_Si": 0.52, "share_of_its_oxygens_on_Hf": 0.43}, "Ge": {"effective_coordination_number": 3.95, "oxygen_bond_angstrom": 1.756, "share_of_its_oxygens_on_Si": 0.33, "share_of_its_oxygens_on_Hf": 0.6}}, "Si_O_Si_bridges": 45, "oxygens_on_one_Si": 7, "O_O_bonds": 0}, "structure_from_the_learned_potentials": {"cell_angstrom": [10.5, 10.5, 29.0], "elements": "O Si Si Si O O O Si O O O Si Si O Si O Si Si Si O Si O O Si O O O Si Si O O O O O Si O O Si O O Si O O O O Si O O Si O O O O Si O Si O O O Si Si O O Si O O O O O O O O O O O O O O O Hf O O O Hf O O O Hf O O Hf O Hf O O O O Hf O O O Hf O O Hf O O Hf Hf Hf O O O Hf O Hf O O O O O Hf Hf Hf Hf O O O Hf Hf O O Hf O O O Hf Hf Hf O Hf O O O O O Ge O Ge O O Ag O Ag Ag Ag O O O O Ge Ge", "tags": "001111000001101110010001101001100011101001111100110101001111100011011110122121111112121212212111211222211221211221212212121221111222122211212221111111111111111111", "positions_angstrom": [[3.377, 3.662, 5.966], [4.443, 4.417, 6.95], [7.245, 6.699, 9.09], [4.626, 2.363, 12.18], [8.374, 6.389, 12.683], [1.568, 5.618, 11.086], [4.053, 10.207, 8.415], [3.452, 9.07, 7.412], [10.32, 10.194, 5.78], [0.429, 7.787, 7.063], [9.6, 4.135, 7.277], [3.323, 9.294, 11.659], [5.129, 0.029, 9.526], [0.727, 4.237, 5.322], [4.522, 4.779, 13.733], [5.058, 1.634, 9.422], [1.3, 7.226, 11.178], [1.226, 7.245, 8.411], [0.24, 4.218, 8.396], [0.242, 5.011, 13.225], [5.361, 7.169, 6.894], [0.87, 9.965, 8.234], [9.397, 2.346, 5.289], [9.904, 6.467, 13.305], [0.727, 1.338, 10.11], [4.699, 8.564, 6.508], [8.406, 1.828, 10.877], [9.644, 3.925, 5.69], [10.428, 0.563, 8.91], [2.84, 7.772, 11.206], [9.17, 10.255, 9.424], [4.219, 6.012, 6.827], [7.773, 5.666, 7.922], [6.551, 6.678, 5.902], [1.6, 1.338, 11.571], [6.871, 3.486, 9.383], [9.693, 3.865, 9.681], [0.819, 9.331, 6.734], [5.884, 1.382, 12.02], [2.749, 7.837, 8.249], [1.814, 3.294, 6.169], [8.192, 7.905, 9.568], [3.256, 1.602, 11.948], [3.848, 8.945, 13.135], [5.77, 5.473, 12.867], [1.595, 4.558, 12.327], [6.019, 4.172, 6.557], [0.948, 5.666, 8.507], [7.923, 9.468, 9.966], [6.618, 10.029, 9.188], [9.992, 1.498, 7.656], [0.318, 7.501, 12.423], [1.41, 1.772, 5.758], [5.243, 3.206, 9.512], [2.364, 9.515, 6.284], [7.235, 5.285, 6.412], [4.644, 9.73, 10.834], [1.36, 3.092, 11.785], [0.632, 7.763, 9.823], [8.255, 3.336, 10.312], [7.167, 5.543, 12.019], [4.112, 3.984, 8.474], [5.928, 7.349, 8.422], [10.37, 1.303, 6.075], [4.757, 3.587, 11.033], [0.685, 1.001, 12.94], [1.483, 3.366, 7.767], [7.737, 9.752, 11.567], [2.02, 10.158, 11.375], [6.718, 6.058, 10.511], [3.018, 4.949, 13.081], [8.346, 4.826, 5.296], [0.94, 9.163, 19.068], [3.386, 5.414, 21.894], [10.385, 0.163, 21.891], [4.523, 8.196, 15.737], [6.885, 7.942, 21.704], [6.052, 9.744, 19.441], [1.783, 3.783, 18.398], [4.984, 1.969, 15.958], [5.134, 6.598, 20.079], [1.674, 1.229, 20.052], [8.889, 9.017, 19.488], [10.386, 3.94, 23.279], [4.586, 0.504, 14.76], [8.634, 2.647, 23.651], [4.583, 5.2, 15.263], [1.635, 1.277, 22.173], [2.101, 9.83, 15.117], [5.134, 7.899, 23.659], [3.386, 3.939, 23.276], [4.035, 4.336, 19.61], [5.137, 1.276, 22.173], [8.562, 6.557, 20.074], [6.264, 0.788, 16.915], [8.622, 1.153, 20.113], [3.384, 2.688, 21.69], [8.113, 0.456, 15.735], [5.245, 2.038, 19.808], [1.639, 5.087, 23.71], [3.385, 0.161, 21.888], [8.635, 6.532, 22.191], [1.635, 2.646, 23.644], [6.025, 4.953, 17.958], [7.621, 4.122, 16.837], [8.636, 10.343, 23.707], [10.386, 5.416, 21.898], [7.079, 8.065, 19.571], [10.384, 9.196, 23.286], [8.46, 7.434, 16.216], [1.829, 6.504, 19.977], [5.135, 2.645, 23.645], [10.378, 2.692, 21.692], [5.258, 6.542, 16.669], [5.136, 5.086, 23.709], [10.324, 7.515, 19.484], [10.376, 7.943, 21.704], [8.633, 7.9, 23.666], [9.555, 3.779, 16.536], [6.884, 2.69, 21.691], [7.297, 5.862, 15.815], [8.635, 1.28, 22.176], [6.073, 3.937, 19.762], [5.138, 6.528, 22.187], [6.887, 3.939, 23.279], [6.772, 2.903, 15.638], [6.826, 7.585, 17.639], [3.734, 2.076, 17.458], [6.994, 0.895, 18.869], [3.386, 9.195, 23.282], [6.887, 5.415, 21.896], [1.637, 10.342, 23.704], [10.248, 0.326, 19.207], [5.134, 10.342, 23.705], [1.633, 7.9, 23.658], [8.637, 5.088, 23.711], [0.833, 2.991, 16.891], [3.043, 2.53, 19.286], [6.886, 9.194, 23.285], [0.555, 1.335, 17.731], [1.636, 6.529, 22.187], [6.886, 0.162, 21.891], [3.383, 7.94, 21.702], [7.407, 3.018, 18.612], [7.813, 9.105, 15.422], [8.057, 1.224, 13.753], [3.834, 9.444, 14.783], [10.081, 0.383, 15.388], [7.562, 0.91, 12.143], [9.807, 6.966, 14.797], [4.734, 3.128, 13.647], [9.573, 2.974, 13.612], [9.913, 7.162, 17.568], [1.048, 8.616, 16.705], [3.112, 9.29, 19.768], [4.19, 6.098, 10.392], [3.622, 6.603, 17.809], [1.72, 2.279, 15.208], [7.885, 4.119, 11.712], [8.639, 0.42, 17.698], [1.081, 0.742, 14.625], [3.487, 6.04, 19.44]]}, "structure_after_r2SCAN": {"cell_angstrom": [10.5, 10.5, 29.0], "elements": "O Si Si Si O O O Si O O O Si Si O Si O Si Si Si O Si O O Si O O O Si Si O O O O O Si O O Si O O Si O O O O Si O O Si O O O O Si O Si O O O Si Si O O Si O O O O O O O O O O O O O O O Hf O O O Hf O O O Hf O O Hf O Hf O O O O Hf O O O Hf O O Hf O O Hf Hf Hf O O O Hf O Hf O O O O O Hf Hf Hf Hf O O O Hf Hf O O Hf O O O Hf Hf Hf O Hf O O O O O Ge O Ge O O Ag O Ag Ag Ag O O O O Ge Ge", "tags": "001111000001101110010001101001100011101001111100110101001111100011011110122121111112121212212111211222211221211221212212121221111222122211212221111111111111111111", "positions_angstrom": [[3.377, 3.662, 5.966], [4.443, 4.417, 6.95], [7.253, 6.714, 9.081], [4.637, 2.436, 12.202], [8.426, 6.427, 12.638], [1.609, 5.695, 11.074], [4.053, 10.207, 8.415], [3.452, 9.07, 7.412], [10.32, 10.194, 5.78], [0.429, 7.787, 7.063], [9.6, 4.135, 7.277], [3.318, 9.401, 11.629], [5.141, 0.055, 9.51], [0.727, 4.237, 5.322], [4.553, 4.901, 13.726], [5.064, 1.656, 9.397], [1.326, 7.296, 11.17], [1.226, 7.245, 8.411], [0.24, 4.218, 8.396], [0.282, 5.091, 13.212], [5.361, 7.169, 6.894], [0.87, 9.965, 8.234], [9.397, 2.346, 5.289], [9.938, 6.546, 13.293], [0.705, 1.414, 10.073], [4.699, 8.564, 6.508], [8.39, 1.852, 10.813], [9.644, 3.925, 5.69], [10.428, 0.563, 8.91], [2.851, 7.867, 11.21], [9.179, 10.255, 9.426], [4.219, 6.012, 6.827], [7.773, 5.666, 7.922], [6.551, 6.678, 5.902], [1.616, 1.429, 11.526], [6.862, 3.522, 9.367], [9.686, 3.904, 9.676], [0.819, 9.331, 6.734], [5.882, 1.448, 12.011], [2.749, 7.837, 8.249], [1.814, 3.294, 6.169], [8.189, 7.931, 9.552], [3.267, 1.671, 11.989], [3.757, 9.135, 13.139], [5.802, 5.56, 12.839], [1.629, 4.634, 12.312], [6.019, 4.172, 6.557], [0.948, 5.666, 8.507], [7.916, 9.49, 9.961], [6.626, 10.054, 9.156], [9.992, 1.498, 7.656], [0.342, 7.579, 12.405], [1.41, 1.772, 5.758], [5.243, 3.227, 9.511], [2.364, 9.515, 6.284], [7.235, 5.285, 6.412], [4.681, 9.773, 10.835], [1.412, 3.185, 11.718], [0.633, 7.786, 9.809], [8.247, 3.369, 10.292], [7.205, 5.583, 12.006], [4.112, 3.984, 8.474], [5.928, 7.349, 8.422], [10.37, 1.303, 6.075], [4.76, 3.628, 11.022], [0.734, 1.08, 12.895], [1.483, 3.366, 7.767], [7.711, 9.803, 11.552], [2.051, 10.275, 11.239], [6.745, 6.082, 10.502], [3.054, 5.045, 13.057], [8.346, 4.826, 5.296], [0.954, 9.579, 19.03], [3.394, 5.876, 21.812], [10.392, 0.625, 21.809], [4.584, 8.455, 15.662], [6.892, 8.403, 21.622], [6.041, 10.097, 19.351], [1.861, 4.166, 18.267], [5.036, 2.236, 15.887], [5.136, 7.084, 19.99], [1.695, 1.672, 19.973], [8.876, 9.414, 19.426], [10.393, 4.402, 23.198], [4.626, 0.75, 14.697], [8.641, 3.108, 23.569], [4.62, 5.372, 15.238], [1.643, 1.738, 22.092], [2.151, 10.147, 15.16], [5.142, 8.36, 23.578], [3.394, 4.4, 23.195], [4.103, 4.738, 19.569], [5.144, 1.737, 22.092], [8.565, 6.96, 19.996], [6.299, 1.06, 16.847], [8.644, 1.567, 20.037], [3.391, 3.149, 21.609], [8.156, 0.741, 15.705], [5.272, 2.396, 19.765], [1.647, 5.548, 23.629], [3.393, 0.622, 21.806], [8.643, 6.994, 22.109], [1.642, 3.108, 23.563], [6.114, 5.314, 17.93], [7.659, 4.413, 16.769], [8.643, 10.805, 23.626], [10.394, 5.878, 21.816], [7.064, 8.42, 19.486], [10.392, 9.657, 23.205], [8.503, 7.704, 16.163], [1.86, 6.915, 19.895], [5.143, 3.107, 23.564], [10.385, 3.153, 21.611], [5.314, 6.811, 16.606], [5.143, 5.547, 23.628], [10.322, 7.94, 19.439], [10.384, 8.404, 21.623], [8.64, 8.362, 23.584], [9.601, 4.147, 16.462], [6.892, 3.151, 21.61], [7.307, 6.145, 15.742], [8.642, 1.741, 22.095], [6.126, 4.269, 19.711], [5.145, 6.989, 22.106], [6.894, 4.4, 23.197], [6.839, 3.169, 15.569], [6.858, 7.912, 17.543], [3.81, 2.443, 17.383], [7.033, 1.225, 18.811], [3.393, 9.656, 23.201], [6.895, 5.876, 21.814], [1.644, 10.803, 23.623], [10.285, 0.739, 19.152], [5.142, 10.803, 23.624], [1.64, 8.361, 23.576], [8.645, 5.549, 23.63], [0.894, 3.368, 16.777], [3.09, 2.942, 19.209], [6.893, 9.655, 23.204], [0.585, 1.751, 17.658], [1.643, 6.99, 22.106], [6.894, 0.623, 21.809], [3.391, 8.401, 21.621], [7.409, 3.325, 18.525], [7.951, 9.383, 15.348], [8.06, 1.387, 13.682], [3.855, 9.708, 14.759], [10.117, 0.795, 15.348], [7.56, 0.973, 12.106], [9.823, 7.072, 14.768], [4.772, 3.25, 13.644], [9.54, 3.138, 13.685], [9.954, 7.543, 17.515], [1.131, 8.897, 16.702], [3.217, 9.77, 19.649], [4.224, 6.129, 10.529], [3.663, 6.884, 17.712], [1.77, 2.604, 15.084], [7.882, 4.14, 11.7], [8.687, 0.768, 17.648], [1.14, 1.034, 14.595], [3.52, 6.439, 19.378]]}, "run_times": ["melt and quench of 2 cells with the learned potential PET-MAD, 64 runs (162 atoms): 2,078 to 6,622 s each on 4 vCPUs (AMD EPYC, Intel Xeon).", "r²SCAN relaxation, 127 runs (162 atoms): 109 to 910 s each on 16 vCPUs (AMD EPYC, Intel Xeon).", "HSE06 single point, 3 runs (162 atoms): 580 to 706 s each on 16 vCPUs (AMD EPYC)."]}